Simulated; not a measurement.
{"title": "HBr turning OH into H₂O, on Mo(110), with half a layer of O in threefold hollows (2×1) (after 1 HBr)", "sort": "an anion's removal by an acid", "process": "chemical etching, by neutral molecules or atoms in a vacuum, with no ions, light or solvent", "equation": "*Mo + *OH + HBr(g) → *Mo–Br + H₂O(g)", "notation": "A star marks an atom that is bound to the rest of the solid, a dot a dangling bond, and (g) one molecule or atom in the gas. A cation is written with every halogen that touches it, shared ones included, and without its other anions, so that isn't its valence.", "surface": "Mo(110), with half a layer of O in threefold hollows (2×1). The surface had already been through *Mo + *O + HBr(g) → *Mo–Br + *O–H. Each earlier step gave the lowest such product that a search found, whatever its barrier.", "molecules": ["HBr, hydrogen bromide"], "series": [{"series": "A molecule parts over two of the surface's atoms (the etchant: HBr; the proton's relay: none; the earlier steps: 1 × HBr on one anion; the atoms to which its halves are drawn: a cation and OH)", "what_changes": "the surface and its site", "here": "Mo(110), with half a layer of O in threefold hollows (2×1); Mo and OH"}, {"series": "A molecule parts over two of the surface's atoms (the etchant: HX; the proton's relay: none; the surface: Mo(110), with half a layer of O in threefold hollows (2×1); the earlier steps: 1 × HX on one O; the atoms to which its halves are drawn: Mo and OH)", "what_changes": "the halogen X", "here": "Br"}], "method": {"slab": "The slab was cut from the bulk crystal, with 4 atomic layers. The lowest 2 are held at the bulk's places. For this record DFT relaxed all but the 32 held atoms of the slab's 74 (Mo₆₄HO₈Br), in a periodic cell of 10.89 by 10.89 Å at 109° (1.12 nm²) that is 22.5 Å high.", "dft": "Plane-wave PAW DFT, with a cutoff of 540 eV (around which the plane waves fade out), a 3×3 mesh of k-points centred on Γ, Gaussian smearing of 0.2 eV and a dipole correction. Each gas is one molecule in a box, at the same cutoff. Structures were converged on r²SCAN+rVV10's own forces, to 0.03 eV/Å unless a doubt says otherwise, by our optimiser, in which a learned potential only chooses the next point. Each energy is then a single point with a search for lower electronic states, magnetic ones included. The values in rev-vdW-DF2 and RPBE are such single points on r²SCAN+rVV10's structures, and not those methods' own minima or saddles. RPBE has no dispersion term, so can put a state that dispersion binds, as it does a large adsorbed molecule, far too high. The values on a finer k-mesh are single points on the same structures.", "search": "Paths were searched with the potential PET-MAD (PET-MAD-S 1.6, learned from r²SCAN without spin), with D3(BJ) added. From 6 choices of reacting atoms it relaxed 240 poses with the bonds half made, tried to climb from 14 of them to saddles, and drove the bonds from 78 other starts, and found 0 paths. The choices were of these sorts: over two bonded atoms; over two atoms that aren't bonded. 2 of the lowest paths were then tried in DFT. A path, or another reaction altogether, may exist. Beside those counts, a second search from 30 new starts, with another learned potential, offered DFT two further paths. The lowest product was also sought by a second search, from new starts. DFT also relaxed an adsorbed form that was built from a like step's. That gave the adsorbed complex.", "zero_point_terms": "They are harmonic, from the vibrations of 8 atoms at and around the reacting bonds, with all the others held.", "warnings": "The optimiser's points go through the program's interface for dynamics, which can warn of a trajectory's energy whenever the search jumps to an unrelated structure. A real change of electronic state at a given structure shows against its single point, and is then listed as a doubt."}, "known_errors": ["This sort of step hasn't been checked against measurements. Where 17 saddles from the same search were set against experiments, mostly for small molecules on silicon and metals, r²SCAN+rVV10's energy from the gas was off by 0.38 eV on average (70% of their mean size), and too low in 16. In a related check of 14 measured bonds of H, O, Cl and I atoms to metals, r²SCAN+rVV10 overbound by a mean 12% (28% in the four with a halogen), where RPBE erred by 5%.", "In a random 44 steps with a whole barrier, a harder search from another seed moved that by a mean 0.04 eV (3%), and lowered no highest saddle by over 0.05 eV, but in two it found only a barrier 0.3 or 0.5 eV (5 or 48%) higher. Of eight with a partial or stray path, it lowered one by 1.05 eV (75% of those barriers' mean). Of 11 with no barrier, it gave a saddle in one. ", "Energies are electronic ones, extrapolated to no smearing, with no zero-point, thermal or entropy terms and no spin–orbit coupling. They hold for this slab and coverage, and the slab's size wasn't varied for this case.", "A surface that earlier steps prepared may not be in its lowest form. "], "doubts": ["The pattern of O is borrowed from W(110).", "Some of these results are doubtful; see the notes after them."], "reacting_bonds": {"mechanism_searched": "The molecule's Br goes to Mo. Its H goes to OH, which leaves as H₂O.", "where_the_product's_search_began": "over two atoms that aren't bonded", "bonds_to_form": ["Mo50–Br75", "O65–H76"], "bonds_to_break": ["Br75–H76"], "bonds_free_to_break_or_stay": ["O65–Mo49", "O65–Mo53", "O65–Mo54"]}, "outcome": "No path for this step was found, so the barrier is unknown. The search ended thus: “A fragment took another site first.” The product is the lowest that a separate search with the potential found, relaxed by DFT. That was the first search's, and a lower one was then found.", "values": [{"quantity": "barrier", "definition": "No path was found.", "eV": null}, {"quantity": "adsorption energy", "definition": "The energy of the adsorbed complex less that of the reactants apart. It's negative where the gas binds, before it reacts. Only places near the reacting sites were searched.", "eV": {"r²SCAN+rVV10": -0.48, "rev-vdW-DF2": -0.43, "RPBE": -0.02, "r²SCAN+rVV10 on a finer k-mesh": -0.48}, "agreement": "The slab's 2 methods with dispersion agree on the sign, and span 0.05 eV, or 10% of r²SCAN+rVV10's value.", "zero_point_term_to_add_eV": {"r²SCAN+rVV10": 0.03}}, {"quantity": "reaction energy", "definition": "The energy of the products apart less that of the reactants apart. It's negative where the step releases energy.", "eV": {"r²SCAN+rVV10": -0.68, "rev-vdW-DF2": -0.68, "RPBE": -0.73, "r²SCAN+rVV10 on a finer k-mesh": -0.73}, "agreement": "The slab's 2 methods with dispersion agree on the sign, and span 0.00 eV, or 0% of r²SCAN+rVV10's value. RPBE, without dispersion, has the same sign as r²SCAN+rVV10.", "zero_point_term_to_add_eV": {"r²SCAN+rVV10": 0.06}}, {"quantity": "reaction energy to the lowest product found", "definition": "The same equation's energy, to the lowest product of a separate search over sites and conformers, which a learned potential proposed and DFT relaxed. No path to that product was calculated. This case's series take this value. Its route or site: over two bonded atoms. In it Br75 is bonded to Mo49, Mo50 and Mo61. The lowest product also has Mo53–Br73 formed, and Mo59–Br73 parted, which its energy includes.", "eV": {"r²SCAN+rVV10": -0.79, "rev-vdW-DF2": -0.8, "RPBE": -0.88, "r²SCAN+rVV10 on a finer k-mesh": -0.78}, "agreement": "The slab's 2 methods with dispersion agree on the sign, and span 0.01 eV, or 1% of r²SCAN+rVV10's value. RPBE, without dispersion, has the same sign as r²SCAN+rVV10."}], "states": {"about": "All of these are r²SCAN+rVV10's, unless a key names another method. An atom's number is its place in the cell, and a bonded neighbour is any atom within about 1.3 times the sum of the covalent radii, which at a saddle can be a mere contact. Energies count from the surface before the step, with any arriving gas far away. Stiff vibrations are the harmonic ones above 1300 cm⁻¹, of the atoms around the reacting bonds alone. Where a molecule has no bound empty level, its LUMO is a state of its box. A d band's centre is taken from 10 eV below the Fermi level to 5 eV above. The dipole is the whole cell's, and is positive where its positive end is on top.", "in_order": [{"state": "the surface before the step", "is": "a minimum", "lengths_Å": {"O65–Mo49": 2.19, "O65–Mo53": 2.13, "O65–Mo54": 2.2}, "stiff_vibrations_per_cm": [3749], "bonded_neighbours_Å": {"Mo49": "O65 2.19, 10 Mo at 2.55 to 3.19", "Mo50": "O66 2.00, 10 Mo at 2.58 to 3.17", "Mo53": "O68 2.04, O65 2.13, 10 Mo at 2.59 to 3.17", "Mo54": "O66 2.05, O65 2.20, 10 Mo at 2.67 to 3.18, Br73 2.69", "O65": "H74 0.97, Mo53 2.13, Mo49 2.19, Mo54 2.20"}, "bader_charges_e": {"Mo49": 0.21, "Mo50": 0.36, "Mo53": 0.52, "Mo54": 0.6, "O65": -1.24}, "work_function_eV": 4.69, "d_band_centres_from_the_fermi_level_eV": {"Mo49": -0.45, "Mo50": -0.54, "Mo53": -0.44, "Mo54": -0.53}, "dipole_e_Å": 0.05}, {"state": "the arriving gas", "is": "a molecule of HBr", "lengths_Å": {"Br75–H76": 1.42}, "stiff_vibrations_per_cm": [2637], "bonded_neighbours_Å": {"Br75": "H76 1.42", "H76": "Br75 1.42"}, "bader_charges_e": {"Br75": -0.13, "H76": 0.13}, "homo_lumo_gap_eV": {"r²SCAN+rVV10": 6.8}}, {"state": "the adsorbed complex", "is": "a minimum off the path, the lowest that was found with the gas whole, which may lie at another site", "energy_eV": -0.48, "lengths_Å": {"Br75–H76": 1.49, "H76–O66": 1.59, "Br75–H74": 2.37}, "stiff_vibrations_per_cm": [1789, 3428], "bonded_neighbours_Å": {"O66": "Mo50 2.04, Mo54 2.06, Mo55 2.08", "H74": "O65 0.98", "Br75": "H76 1.49", "H76": "Br75 1.49"}, "bader_charges_e": {"O66": -1.14, "H74": 0.62, "Br75": -0.33, "H76": 0.3, "sum over the atoms from the gas": -0.02}, "work_function_eV": 5.09, "dipole_e_Å": -0.2}, {"state": "the surface after the step", "is": "a minimum", "lengths_Å": {"Mo50–Br75": 2.69}, "bonded_neighbours_Å": {"Mo49": "O68 2.06, Br75 2.64, 10 Mo at 2.64 to 3.20", "Mo50": "O66 2.05, 10 Mo at 2.59 to 3.20, Br75 2.69", "Mo53": "O68 1.99, 10 Mo at 2.61 to 3.16", "Mo54": "10 Mo at 2.56 to 3.18, Br73 2.69", "Br75": "Mo49 2.64, Mo50 2.69, Mo61 2.90"}, "bader_charges_e": {"Mo49": 0.43, "Mo50": 0.47, "Mo53": 0.38, "Mo54": 0.1, "Br75": -0.48}, "work_function_eV": 5.04, "dipole_e_Å": -0.17, "other_bonds_since_the_reactants": "Mo49–O68, Mo49–Br75, Mo51–O66, Mo52–O67, Mo55–Br73 and Mo61–Br75 formed, and Mo54–O66, Mo55–O67, Mo56–O68 and Mo58–Br73 parted"}, {"state": "the leaving gas", "is": "a molecule of H₂O", "lengths_Å": {"O65–H76": 0.96}, "stiff_vibrations_per_cm": [1642, 3810, 3913], "bonded_neighbours_Å": {"O65": "H76 0.96, H74 0.96", "H76": "O65 0.96"}, "bader_charges_e": {"O65": -1.14, "H76": 0.57}, "homo_lumo_gap_eV": {"r²SCAN+rVV10": 7.22}}]}, "structures": {"about": "Positions in Å of the reacting groups and the atoms that hold them, with the vacuum along +z. The minima and saddles are r²SCAN+rVV10's. The slab is periodic in its plane, so two bonded atoms may be printed a cell apart.", "the surface before the step": "Mo49 3.48 5.25 12.58; Mo50 2.62 7.77 12.60; Mo53 6.37 5.11 12.70; Mo54 5.44 7.72 12.75; Mo61 0.94 5.09 12.69; O65 4.95 6.00 14.02; H74 4.99 6.03 14.99", "the surface after the step": "Mo49 3.60 5.16 12.61; Mo50 2.64 7.71 12.71; Mo53 6.34 5.16 12.67; Mo54 5.57 7.66 12.51; Mo61 0.96 5.08 12.71; Br75 2.60 6.11 14.87"}, "notes_on_the_results": {"doubts": ["One of the adsorbed forms that were tried reacted as DFT relaxed it, by this step or another, so there may be a way with no barrier."]}, "run_times": ["search for the lowest product with the learned potential PET-MAD and D3(BJ), 2 runs (74 to 76 atoms): 179 to 183 s each on 16 vCPUs (AMD EPYC).", "r²SCAN+rVV10 relaxation, with the learned potential PET-MAD choosing the steps, 19 runs (72 to 76 atoms): 112 to 639 s each on 16 vCPUs (AMD EPYC, AMD EPYC 9755, Intel Xeon).", "r²SCAN+rVV10 single point, with a search for lower electronic states, 19 runs (72 to 76 atoms): 499 to 2,655 s each on 16 vCPUs (AMD EPYC, AMD EPYC 9755, Intel Xeon).", "r²SCAN+rVV10 relaxation of a molecule in the DFT code, with the learned potential PET-MAD choosing the steps, 2 runs (2 to 3 atoms): 13 to 21 s each on 8 vCPUs (AMD EPYC).", "r²SCAN+rVV10 single point of a molecule in the DFT code, with a search for lower electronic states, 4 runs (2 to 3 atoms): 14 to 23 s each on 8 vCPUs (AMD EPYC).", "relaxations with the learned potential PET-MAD and D3(BJ), 2 runs (73 to 74 atoms): 73 to 119 s each on 8 vCPUs (AMD EPYC).", "search for the step's paths with the learned potential PET-MAD and D3(BJ), 2 runs (76 atoms): 2,010 to 3,186 s each on 16 vCPUs (AMD EPYC, Intel Xeon).", "starts for a second search with the learned potential PET-MAD and D3(BJ), 2 runs (76 atoms): 147 to 222 s each on 8 vCPUs (AMD EPYC, Intel Xeon).", "searches for saddles and their ends with a learned potential, and not DFT, 2 runs (76 atoms): 53 to 152 s each on one shared H100.", "single points on a second search's paths with the learned potential PET-MAD and D3(BJ), 2 runs (76 atoms): 70 to 115 s each on 4 vCPUs (AMD EPYC).", "r²SCAN+rVV10 search for saddles and their ends in the DFT code, with the learned potential PET-MAD choosing the steps, 2 runs (76 atoms): 4,377 to 12,686 s each on 16 vCPUs (AMD EPYC, Intel Xeon 6975P-C).", "first guesses at the step's saddles with the learned potential PET-MAD and D3(BJ) (76 atoms): 205 s on 16 vCPUs (AMD EPYC).", "relaxations with a learned potential, and not DFT (73 atoms): 34 s on one shared H100.", "checks of the proposed structures with the learned potential PET-MAD and D3(BJ) (76 atoms): 25 s on 8 vCPUs (AMD EPYC).", "rev-vdW-DF2 single point, with a search for lower electronic states, 4 runs (73 to 76 atoms): 323 to 578 s each on 16 vCPUs (AMD EPYC, AMD EPYC 9755, Intel Xeon).", "RPBE single point, with a search for lower electronic states, 4 runs (73 to 76 atoms): 259 to 749 s each on 16 vCPUs (AMD EPYC, AMD EPYC 9755).", "r²SCAN+rVV10 single point, with a search for lower electronic states, 4 runs (73 to 76 atoms): 502 to 1,690 s each on 32 vCPUs (AMD EPYC, AMD EPYC 9755, Intel Xeon).", "rev-vdW-DF2 single point of a molecule in the DFT code, with a search for lower electronic states, 2 runs (2 to 3 atoms): 11 to 17 s each on 8 vCPUs (AMD EPYC).", "RPBE single point of a molecule in the DFT code, with a search for lower electronic states, 2 runs (2 to 3 atoms): 6 to 9 s each on 8 vCPUs (AMD EPYC).", "r²SCAN+rVV10 force constants by finite differences in the DFT code, 3 runs (73 to 76 atoms): 1,148 to 2,718 s each on 16 vCPUs (AMD EPYC 9755, Intel Xeon).", "r²SCAN+rVV10 force constants by finite differences in the DFT code, 2 runs (2 to 3 atoms): 20 to 52 s each on 8 vCPUs (AMD EPYC)."]}